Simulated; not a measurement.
{"formula": "PtIrO4", "space_group": "Cmmm", "property": "Bader charges", "method": {"name": "r²SCAN, with Bader's analysis of the density", "program": "our DFT code", "known_error": "In our tests on over 100 crystals, our DFT code's and VASP's mean charges of an element differed by 0.01 e in the median, and by about 0.3 e at most, in perchlorates, where our DFT code's match a calculation with all the electrons."}, "notes": ["A Bader charge is not an oxidation state: in a salt it's usually smaller, and in an alloy it also counts how the atoms share the space.", "Our own script averages the atoms' charges, and gives any maximum of the density on a bond between two like atoms of a non-metal or metalloid to those atoms.", "Electrons between the atoms, as in an electride, count as an atom's unless the density has a maximum there.", "The values leave out spin–orbit coupling.", "The remaining notes are on the crystal's structure and ground state.", "Without a U, r²SCAN can turn an insulating oxide or halide with moments into a metal.", "The magnetic orders were compared without spin–orbit coupling, which is strong on Ir, and can change which is lowest.", "r²SCAN can give a metal moments that are too large, or that the real one lacks, and can choose the wrong order."], "caution": "The crystal's structure or ground state is in some doubt; see the notes after the results.", "structure": {"cell": {"a": 6.379, "b": 6.394, "c": 3.179}, "sites": [["Pt", "2a", 0, 0, 0], ["Ir", "2c", 0.5, 0, 0.5], ["O", "4h", 0.1942, 0, 0.5], ["O", "4i", 0, 0.3106, 0]], "relaxed_in": "r²SCAN", "starting_structure": "a calculated one, made by putting other elements into a structure from the Materials Project or the Crystallography Open Database and relaxing it with the learned potential PET-OMat"}, "values": {"mean_charges_e": {"Pt": 1.71, "Ir": 1.89, "O": -0.9}, "mean_basin_volumes_Å3": {"Pt": 12.4, "Ir": 12.1, "O": 10.1}}, "ground_state": {"method": "r²SCAN", "program": "our DFT code", "energy_above_hull_meV_per_atom": 29, "magnetic_order": "antiferromagnetic", "kind_of_order_is_decided_in_this_method": false}, "notes_on_the_results": {"notes": ["The remaining notes are on the crystal's structure and ground state.", "The magnetic order is undecided, since the lowest states are too close to rank with confidence.", "Spin–orbit coupling takes the ground state's density of states at the Fermi level from 0.32 to 0.40 per eV per atom."]}, "run_times": {"this_property": ["Our DFT code, r²SCAN single point with Bader charges (12 atoms, 720 k-points, spin-polarised): 25 s on 16 vCPUs (AMD EPYC)."]}}